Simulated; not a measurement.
{"formula": "PdV2S4", "space_group": "P-1", "property": "altermagnetism and spin splitting", "method": {"name": "r²SCAN", "program": "dft", "known_error": "Its classing of a given order agreed with a second analysis for all 137 antiferromagnets in our tests, so it is as sure as the calculated order and structure."}, "notes": ["These values belong to the calculated collinear order, which may well not be the real one, and another order would have others.", "The remaining notes are on the crystal's structure and ground state.", "r²SCAN can choose the wrong magnetic order, or give one to a crystal that really has none."], "caution": "The crystal's structure or ground state is in some doubt; see the notes after the results.", "structure": {"cell": {"a": 3.484, "b": 5.991, "c": 6.563, "alpha": 63.57, "beta": 81.34, "gamma": 86.35}, "sites": [["Pd", "1a", 0, 0, 0], ["V", "2i", 0.2541, 0.2221, 0.4888], ["S", "2i", 0.1797, 0.7966, 0.7579], ["S", "2i", 0.3012, 0.6858, 0.2996]], "relaxed_in": "r²SCAN", "starting_structure": "a calculated one from the Alexandria database"}, "values": {"is_altermagnet": false, "largest_spin_moment_within_a_sphere_μB": 1.51}, "ground_state": {"method": "r²SCAN", "program": "dft", "energy_above_hull_meV_per_atom": 56, "magnetic_order": "antiferromagnetic"}, "notes_on_the_results": {"notes": ["In the calculated order, spins are parallel out to 3.03 Å, and opposed in all of the V–V pairs at 3.23 Å and in all at 3.48 Å. The real crystal's pattern can be another.", "It isn't an altermagnet, since a translation takes one spin's atoms to the other's, which makes the two spins' bands the same at every k-point. None of the orders that were searched is one.", "The remaining notes are on the crystal's structure and ground state.", "The crystal's relaxation began in space group C2/m with 7 atoms in the primitive cell, and didn't keep that symmetry.", "Against the structure on which the magnetic orders were first compared, the lowest one's relaxation strains the crystal by up to 9.3% and shifts atoms by up to 0.20 Å.", "Calculated moments can open a gap as narrow as this crystal's in one that is really a metal, as r²SCAN's do in TaSe₂, though a real gap may also be wider."]}}